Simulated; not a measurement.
{"formula": "Ca2Al(OH)6I·2H2O", "space_group": "P1", "property": "relaxed structure and formation energy", "method": {"name": "r²SCAN+rVV10", "program": "dft", "known_error": "On layered crystals in our tests, it missed measured formation enthalpies by 0.08 eV per atom and volumes by 1.9% on average. Its competing phases and elements may have used any of our builds. Put on one zero, their energies agreed within 0.13 meV per atom in nine of ten, but about one magnetic run in fifty ended in another state."}, "notes": ["A learned potential took the relaxation's first steps, and DFT finished it. No distortion of lower symmetry was looked for, except any that an order of spins or orbitals brings, so the crystal may be unstable against one.", "The values with spin–orbit coupling rest on a further run, with no atom moved. All the others leave it out.", "The hull is built from a list of measured and predicted phases of these elements, in the same method. Most of those were relaxed by a learned potential and then loosely by DFT, which in a few left the potential's cell as it was.", "The formation energy leaves out zero-point energy, which matters with so much hydrogen.", "A label such as Ca1 counts that element's sites, in the structure's order.", "Our list of phases has no other structure of this formula, so none was compared.", "The gap in r²SCAN+rVV10 is typically 20 to 30% too narrow, by our tests.", "With spin–orbit coupling a gap in r²SCAN+rVV10 is usually too narrow, so it needn't be nearer the real one than the gap without."], "values": {"formation_energy_eV_per_atom": -1.76, "energy_above_hull_meV_per_atom": 0, "cohesive_energy_eV_per_atom": 4.3, "band_gap_eV": 4.73, "gap_is_direct": false, "least_direct_gap_eV": 4.81, "density_g_per_cm3": 2.49, "volume_Å3_per_atom": 11.28, "magnetic_order": "none", "formation_energy_with_spin_orbit_eV_per_atom": -1.759, "band_gap_with_spin_orbit_eV": 4.52, "least_direct_gap_with_spin_orbit_eV": 4.59, "dimensions_of_bonding": 2, "is_polar": true, "nearest_neighbours_Å": {"O–H": 0.96, "Al–O": 1.9, "Ca–O": 2.35, "H–I": 2.53}, "neighbours": {"Ca1 and Ca2": "7 O at 2.35 to 2.44 Å", "Al": "6 O (1 at 1.90 and 5 at 1.91 Å) [AlO₆ octahedron, angles 85 to 95°]", "O1, O2, O4, O5, O7 and O8": "1 H at 0.96 Å, 1 Al at 1.90 to 1.91 Å and 2 Ca at 2.35 to 2.44 Å", "O3 and O6": "2 H at 0.97 Å (105° apart) and 1 Ca at 2.41 to 2.42 Å", "H1, H3, H5 and H7": "1 O at 0.97 Å, facing 1 I at 2.53 to 2.57 Å (O–H···I 165 to 172°)", "H2, H8, H9 and H10": "1 O at 0.96 Å, facing 1 I at 3.02 to 3.12 Å (O–H···I 144 to 152°)", "H4 and H6": "1 O at 0.96 Å, facing 1 I at 2.82 to 2.83 Å (O–H···I 155 to 156°)", "I": "4 H at 2.53 to 2.57 Å"}, "shortest_distances_of_other_pairs_Å": {"Ca–Al": 3.34, "Ca–Ca": 3.48}, "lowest_mixture_of_other_formulas": [{"formula": "Ca(OH)I·4H2O", "space_group": "P-1", "share_of_atoms": 0.545, "formation_energy_eV_per_atom": -1.332, "structure_is_by_analogy": true}, {"formula": "Ca(OH)2", "space_group": "P-3m1", "share_of_atoms": 0.227, "formation_energy_eV_per_atom": -2.052, "structure_is_from": "the Materials Project"}, {"formula": "AlO(OH)", "space_group": "Pnma", "share_of_atoms": 0.182, "formation_energy_eV_per_atom": -2.55, "structure_is_from": "the Materials Project"}, {"formula": "Ca(OH)I", "space_group": "C2/m", "share_of_atoms": 0.045, "formation_energy_eV_per_atom": -2.033, "structure_is_from": "OQMD"}], "energy_above_that_mixture_meV_per_atom": -11}, "measured": ["Measured on Ca2Al(OH)6I(H2O)2 (iodoaluminate AFm, R-3): density 2.421 g/cm³ (X-ray diffraction)."], "structure": {"cell": {"a": 5.706, "b": 5.743, "c": 9.206, "alpha": 106.55, "beta": 89.55, "gamma": 119.63}, "sites": [["Ca", "1a", 0, 0, 0], ["Ca", "1a", 0.3728, 0.745, 0.1287], ["Al", "1a", 0.687, 0.3732, 0.0645], ["O", "1a", 0.4049, -0.0017, 0.9493], ["O", "1a", 0.4101, 0.3839, 0.1785], ["O", "1a", 0.4767, 0.9119, 0.4055], ["O", "1a", 0.5976, 0.5547, 0.9494], ["O", "1a", 0.7752, 0.1911, 0.1794], ["O", "1a", 0.9193, 0.8167, 0.7231], ["O", "1a", 0.9639, 0.3632, 0.9501], ["O", "1a", 0.9684, 0.749, 0.1799], ["H", "1a", -0.0042, 0.9468, 0.6644], ["H", "1a", 0.4105, 0.9093, 0.8447], ["H", "1a", 0.4104, 0.7744, 0.46], ["H", "1a", 0.4113, 0.3697, 0.2802], ["H", "1a", 0.4389, 0.0573, 0.4627], ["H", "1a", 0.4905, 0.4473, 0.8485], ["H", "1a", 0.7344, 0.677, 0.6695], ["H", "1a", 0.8698, 0.29, 0.2834], ["H", "1a", 0.9495, 0.8362, 0.2818], ["H", "1a", 0.9585, 0.3746, 0.848], ["I", "1a", 0.2256, 0.3639, 0.5642]], "relaxed_in": "r²SCAN+rVV10", "before_relaxation": {"source": "a calculated one from the Alexandria database", "space_group": "P1", "cell": {"a": 5.819, "b": 5.841, "c": 9.56, "alpha": 104.75, "beta": 90.48, "gamma": 119.77}, "sites": [["Ca", "1a", 0, 0, 0], ["Ca", "1a", 0.3717, 0.7369, 0.1235], ["Al", "1a", 0.6863, 0.3692, 0.0619], ["O", "1a", 0.4013, 0.0033, 0.9519], ["O", "1a", 0.4132, 0.3795, 0.1721], ["O", "1a", 0.4702, 0.8932, 0.3949], ["O", "1a", 0.6019, 0.5598, 0.9514], ["O", "1a", 0.7696, 0.1776, 0.1716], ["O", "1a", 0.9279, 0.8314, 0.729], ["O", "1a", 0.9599, 0.3595, 0.9516], ["O", "1a", 0.9711, 0.736, 0.172], ["H", "1a", 0.0098, 0.962, 0.6715], ["H", "1a", 0.4074, 0.9231, 0.8507], ["H", "1a", 0.4133, 0.756, 0.449], ["H", "1a", 0.4157, 0.3619, 0.2705], ["H", "1a", 0.4304, 0.0328, 0.4506], ["H", "1a", 0.4986, 0.4587, 0.8531], ["H", "1a", 0.7471, 0.6914, 0.6736], ["H", "1a", 0.8623, 0.2717, 0.2721], ["H", "1a", 0.9533, 0.816, 0.2707], ["H", "1a", 0.9535, 0.3755, 0.8532], ["I", "1a", 0.2563, 0.3559, 0.5589]]}}, "notes_on_the_results": {"notes": ["Through its 7 O, each Ca shares edges with 3 Ca and 3 Al. Through its 6 O, Al shares edges with 6 Ca. That count leaves out I.", "The strongest bonds, judged by their lengths, form layers and single I atoms, and the shortest contact between those is H–I at 2.53 Å. Between atoms other than H it is O–I at 3.50 Å.", "The formation energy is relative to fcc Ca, fcc Al, O₂ molecules, H₂ molecules and solid I₂.", "No moments survive from a start with parallel spins.", "The band gap is indirect, from the zone-boundary point k = (0, 0.5, −0.5) to Γ. The least direct gap lies at Γ. Here k is in the reciprocal axes of the conventional cell."]}, "run_times": {"relaxation_and_ground_state": ["The learned potential PET-MAD, first guess at the structure, which DFT may not use (22 atoms): 18 s on 4 vCPUs (AMD EPYC).", "r²SCAN+rVV10 single point (22 atoms, 32 k-points, spin-polarised): 11 s on 16 vCPUs (Intel Xeon).", "r²SCAN+rVV10 single point (22 atoms, 32 k-points): 9 s on 4 vCPUs (Intel Xeon).", "r²SCAN+rVV10 relaxation, 2 runs (22 atoms): 14 s (32 k-points, 7 steps) and 27 s (168 k-points, 2 steps) on 16 vCPUs (Intel Xeon).", "r²SCAN+rVV10 single point with band energies, 2 runs (22 atoms, 48 k-points): 11 s (bands at 29 k-points) and 27 s (bands at 145 k-points) on 16 vCPUs (Intel Xeon).", "r²SCAN+rVV10+SOC single point with band energies, 2 runs (22 atoms, 32 k-points): 9 s (bands at 12 k-points) and 14 s (with a search for the band edges over many further k-points) on 16 vCPUs.", "Together these used 32 vCPU-minutes."]}}